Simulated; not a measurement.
{"formula": "RhPdSb4", "space_group": "P2_1/c", "property": "orbital make-up of the electronic states", "method": {"name": "r²SCAN, with Löwdin's projections of the states", "program": "our DFT code", "known_error": "In our tests on 61 crystals, our DFT code and VASP agreed within 0.05 eV on a centre and 1 point on a share nine times in ten, but another choice of orbitals often changes a share by 10 to 60% of itself, and typically moves a centre by 0.1 eV, or by 0.3 for an early metal's d and 0.7 for a metal's p."}, "notes": ["Our DFT code projects the states on free atoms' orbitals, made orthogonal by Löwdin's method, and our own script averages over energy, so counts and shares are approximate.", "A shell's centre is the mean energy of the middle 80% of its filled states, over all its element's atoms, and its marks are the means around their 10% and 90% points. Its count includes its share of the bonds, so a formally empty shell has one too.", "Energies are from the Fermi level, and states are counted down to −12 eV, or −17 for Sb 5s and Sb 5p. A shell may have gaps between its marks, so its centre is a mean and needn't be a level. Weight in a distant band can pull a mark far out, and the centre too.", "Densities of states are of both spins, and are converged to about 5%, except beside narrow peaks and in dips. Those at the Fermi level are averaged over about 0.1 eV, so beside a steep edge they take in its tail.", "The rest of the states lies in shells that aren't named, such as most elements' outer s, or in no orbital, as between the atoms. Most metals' empty p shells aren't projected on, so their neighbours' counts and shares take in part of that weight.", "These states are calculated without spin–orbit coupling, which would split Sb 5p."], "structure": {"cell": {"a": 6.471, "b": 6.484, "c": 6.486, "beta": 91.14}, "sites": [["Rh", "2a", 0, 0, 0], ["Pd", "2d", 0.5, 0, 0.5], ["Sb", "4e", 0.1184, 0.1285, 0.6326], ["Sb", "4e", 0.3689, 0.6253, 0.6196]], "relaxed_in": "r²SCAN", "starting_structure": "a calculated one from the Alexandria database"}, "values": {"filled_shells": {"Rh 4d": {"electrons_per_atom": 8.4, "centre_eV": -2.52, "lower_mark_eV": -4.6, "upper_mark_eV": -1.2}, "Pd 4d": {"electrons_per_atom": 9.2, "centre_eV": -3.48, "lower_mark_eV": -4.9, "upper_mark_eV": -2.3}, "Sb 5s": {"electrons_per_atom": 1.7, "centre_eV": -9.08, "lower_mark_eV": -11.1, "upper_mark_eV": -4.1}, "Sb 5p": {"electrons_per_atom": 3.2, "centre_eV": -2.89, "lower_mark_eV": -6.4, "upper_mark_eV": -0.5}}, "states_at_the_fermi_level_per_eV_per_atom": 0.48, "mean_states_per_eV_per_atom_in_ranges_from_the_fermi_level": {"−1.5 to 0 eV": 0.69, "−0.3 to 0 eV": 0.61, "0 to 0.3 eV": 0.34, "0 to 1.5 eV": 0.31}, "shares_at_the_fermi_level_percent": {"Sb 5p": 77, "Rh 4d": 10, "Sb 5s": 4, "Pd 4d": 3, "the rest": 6}, "states_at_the_fermi_level_per_eV_per_atom_of_its_element": {"Rh 4d": 0.29, "Pd 4d": 0.075, "Sb 5s": 0.027, "Sb 5p": 0.55}}, "ground_state": {"method": "r²SCAN", "program": "our DFT code", "energy_above_hull_meV_per_atom": 63, "magnetic_order": "none"}, "notes_on_the_results": {"notes": ["Within 1.5 eV of the Fermi level the density of states, per eV and atom and averaged over about 0.1 eV, is highest (0.92) at −1.40 eV. Within 1.5 eV of the Fermi level it is lowest (0.12) at +0.65 eV."]}, "run_times": {"this_property": ["Our DFT code, r²SCAN single point with density of states (12 atoms, 6×6×6 k-mesh, 10×10×10 k-mesh for the density of states): 45 s on 16 vCPUs (AMD EPYC)."]}}